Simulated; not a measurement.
{"formula": "CsLiPaTe3", "space_group": "P2_1/m", "property": "relaxed structure and formation energy", "method": {"name": "r²SCAN+rVV10", "program": "dft", "known_error": "On compounds of Pa to Cm in our tests, with or without rVV10, it missed over 50 measured formation enthalpies by 0.07 to 0.08 eV per atom and 147 volumes by 2.2% on average. Its competing phases and elements may have used any of our builds. Put on one zero, their energies agreed within 0.13 meV per atom in nine of ten, but about one magnetic run in fifty ended in another state."}, "notes": ["A learned potential took the relaxation's first steps, and DFT finished it. No distortion of lower symmetry was looked for, except any that an order of spins or orbitals brings, so the crystal may be unstable against one.", "The values with spin–orbit coupling rest on a further run, with no atom moved and the spins started along c. All the others leave it out. With Pa to Cm we haven't tested the coupling's effect on the formation energy against measurement, and it can differ much between functionals and between programs.", "The hull is built from a list of measured and predicted phases of these elements, in the same method. Most of those were relaxed by a learned potential and then loosely by DFT, which in a few left the potential's cell as it was.", "In our tests the cohesive energies of Th to Cm missed by up to 1 eV per atom.", "A label such as Te1 counts that element's sites, in the structure's order.", "The formation energy is relative to bcc Cs, bcc Li, tetragonal Pa and trigonal Te.", "Our list of phases has no other structure of this formula, so none was compared.", "Few compounds of Pa have been made, so a missing competing phase is likelier than usual.", "A partly filled 5f shell has several states in r²SCAN, and a calculation can end in one that is up to 0.1 eV per atom above the lowest, with another gap and another ranking of the magnetic orders.", "The moments on protactinium are the spins alone, without the orbital moment, which opposes the spin and is usually as large or larger. The real moments on protactinium, and their order, may be quite different, or they may vanish.", "Protactinium has no stable isotope, so this crystal is radioactive.", "Its gap is called direct or indirect in the zone of the magnetic cell, which is twice as large as the crystal's primitive cell and folds its bands.", "With moments on an open 5f shell, the gap in r²SCAN+rVV10 was typically one to two thirds of HSE06's in our tests, both without spin–orbit coupling, which may narrow them.", "With spin–orbit coupling a gap in r²SCAN+rVV10 is usually too narrow, so it needn't be nearer the real one than the gap without.", "r²SCAN+rVV10 can choose the wrong magnetic order, or give one to a crystal that really has none."], "caution": "Some of these results are doubtful; see the notes after them.", "structure": {"cell": {"a": 10, "b": 4.583, "c": 10.658, "beta": 109.04}, "sites": [["Cs", "2e", 0.2165, 0.25, 0.2628], ["Li", "2e", 0.079, 0.25, 0.5987], ["Pa", "2e", 0.6837, 0.25, 0.1526], ["Te", "2e", 0.1197, 0.25, 0.8729], ["Te", "2e", 0.53, 0.25, 0.8437], ["Te", "2e", 0.7909, 0.25, 0.4503]], "relaxed_in": "r²SCAN+rVV10", "before_relaxation": {"source": "a calculated one from the Alexandria database", "space_group": "P2_1/m", "cell": {"a": 10.295, "b": 4.547, "c": 10.836, "beta": 110.96}, "sites": [["Cs", "2e", 0.2126, 0.25, 0.2586], ["Li", "2e", 0.0794, 0.25, 0.5989], ["Pa", "2e", 0.6762, 0.25, 0.1513], ["Te", "2e", 0.1294, 0.25, 0.8706], ["Te", "2e", 0.5297, 0.25, 0.8443], ["Te", "2e", 0.7913, 0.25, 0.4487]]}}, "values": {"formation_energy_eV_per_atom": -1.222, "energy_above_hull_meV_per_atom": 5, "cohesive_energy_eV_per_atom": 4.02, "band_gap_eV": 0.76, "gap_is_direct": true, "least_direct_gap_eV": 0.76, "density_g_per_cm3": 5.42, "volume_Å3_per_atom": 38.48, "magnetic_order": "antiferromagnetic", "kind_of_order_is_decided_in_this_method": true, "net_moment_μB_per_formula_unit": 0.0, "formation_energy_with_spin_orbit_eV_per_atom": -1.217, "band_gap_with_spin_orbit_eV": 0.58, "dimensions_of_bonding": 3, "is_polar": false, "nearest_neighbours_Å": {"Li–Te": 2.77, "Pa–Te": 3.0, "Cs–Te": 3.84}, "neighbours": {"Cs": "7 Te at 3.84 to 3.95 Å", "Li": "4 Te (2 at 2.77, 1 at 2.80 and 1 at 2.82 Å) [LiTe₄ tetrahedron]", "Pa": "6 Te at 3.00 to 3.15 Å [PaTe₆ octahedron, angles 85 to 96°]", "Te1": "1 Li at 2.82 Å, 2 Pa at 3.09 Å and 3 Cs (2 at 3.93 and 1 at 3.95 Å)", "Te2": "3 Pa (2 at 3.14 and 1 at 3.15 Å) and 2 Cs at 3.85 Å", "Te3": "3 Li (2 at 2.77 and 1 at 2.80 Å), 1 Pa at 3.00 Å and 2 Cs at 3.84 Å"}, "shortest_distances_of_other_pairs_Å": {"Li–Li": 3.16, "Li–Pa": 3.72}, "lowest_mixture_of_other_formulas": [{"formula": "Cs2Li2PaTe4", "space_group": "C2/m", "share_of_atoms": 0.75, "formation_energy_eV_per_atom": -1.287, "structure_is_from": "Alexandria"}, {"formula": "PaTe2", "space_group": "Immm", "share_of_atoms": 0.25, "formation_energy_eV_per_atom": -1.044, "structure_is_by_analogy": true}], "energy_above_that_mixture_meV_per_atom": 5}, "notes_on_the_results": {"notes": ["Through its 4 Te, Li shares edges with 2 Li and 2 Pa, and corners with 2 Li (Li–Te–Li 112°) and 1 Pa. Through its 6 Te, Pa shares edges with 2 Li and 4 Pa, and a corner with 1 Li. That count leaves out Cs.", "Spin–orbit coupling changes the gap by at most a third, and on average narrows the direct gaps by under a third of the least one, so the bands are taken not to be inverted by it. Its band edges weren't searched for again with spin–orbit coupling, so its gap with that may be too wide."]}, "run_times": {"relaxation_and_ground_state": ["The learned potential PET-MAD, first guess at the structure, which DFT may not use (12 atoms): 11 s on 4 vCPUs (AMD EPYC).", "r²SCAN+rVV10 single point (12 atoms, 30 k-points, spin-polarised): 3.3 min on 4 vCPUs (Intel Xeon).", "r²SCAN+rVV10 single point, 5 runs (spin-polarised, light settings): from 43 s to 84 s (both of those: 24 atoms, 40 k-points) on 16 vCPUs, summing to 5.5 min.", "r²SCAN+rVV10 relaxation (12 atoms, 100 k-points, spin-polarised, 9 steps): 10 min on 16 vCPUs (Intel Xeon).", "r²SCAN+rVV10 single point, 8 runs (light settings): from 12 s (12 atoms, 72 k-points) to 50 s (24 atoms, 36 k-points, spin-polarised) on 16 vCPUs, summing to 4.1 min.", "r²SCAN+rVV10 relaxation, 3 runs (spin-polarised): from 58 s (24 atoms, 24 k-points, 7 steps) to 1.9 min (12 atoms, 192 k-points, 4 steps) on 16 vCPUs, summing to 4.4 min.", "r²SCAN+rVV10 single point with band energies, 3 runs (24 atoms, spin-polarised): from 51 s (18 k-points, bands at 14 k-points) to 4.3 min (48 k-points, bands at 107 k-points) on 16 vCPUs, summing to 6.4 min.", "r²SCAN+rVV10+SOC single point with band energies (24 atoms, 18 k-points, bands at 14 k-points): 1.8 min on 16 vCPUs (Intel Xeon).", "Together these used 8.8 vCPU-hours."]}}